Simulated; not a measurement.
{"formula": "La4SbAsS2", "space_group": "P2/m", "property": "Mössbauer parameters", "of": {"nucleus": "121Sb"}, "method": {"name": "r²SCAN+rVV10", "program": "dft", "known_error": "In our tests its isomer shifts missed 16 measured ones by 0.5 mm/s on average, and its quadrupole couplings missed 83 measured ones of various elements, three of them Sb's, by 10% in the median."}, "notes": ["The parameters are for atoms at rest. Velocities are for the γ ray of 37.13 keV. The coupling is eQVzz, for the ground level's tabulated quadrupole moment Q of −543 mb (Stone, IAEA, INDC(NDS)-0833, 2021).", "The isomer shift is against InSb, from the density at the nucleus by a straight line that is fitted to the measured shifts of 16 sites. In our tests that line put InSb itself at +0.47 mm/s, and not at zero. How well it ranks similar crystals hasn't been tested.", "Spin–orbit coupling is left out, which can move the gradients at and beside Sb. In our tests it moved some heavy elements' by next to nothing, and Bi's in Bi₂Se₃ by over half."], "structure": {"cell": {"a": 7.433, "b": 4.337, "c": 7.537, "beta": 109.57}, "sites": [["La", "2m", 0.2571, 0, 0.7436], ["La", "2n", 0.2645, 0.5, 0.264], ["Sb", "1a", 0, 0, 0], ["As", "1f", 0, 0.5, 0.5], ["S", "1e", 0.5, 0.5, 0], ["S", "1g", 0.5, 0, 0.5]], "relaxed_in": "r²SCAN+rVV10", "starting_structure": "a calculated one from the Alexandria database"}, "values": {"sites": {"Sb": {"isomer_shift_mm_per_s": 1.13, "quadrupole_coupling_mm_per_s": -0.75, "Vzz_1e21_V_per_m2": 1.72, "asymmetry": 0.6, "Vzz_axis": "at 62° to its shortest bond (to La)"}}}, "ground_state": {"method": "r²SCAN+rVV10", "program": "dft", "energy_above_hull_meV_per_atom": 34, "magnetic_order": "none"}, "notes_on_the_results": {"notes": ["By Löwdin's projections, Sb's valence shell holds 1.49 s and 3.84 p electrons, of which the p orbital along the axis of Vzz holds 1.28 electrons, and the two across it 1.28 each on average. These counts move charge from anions to cations, so they compare only between sites with like neighbours, and to about 0.03 electron. In our tests an imbalance of under 0.2 electron followed the gradient poorly. In a few test crystals an s electron was worth about −19 mm/s of shift, and a p electron +1."]}, "run_times": {"this_property": ["r²SCAN+rVV10 single point with electric field gradients, 2 runs (8 atoms): 18 s (864 k-points) and 36 s (1,760 k-points) on 16 vCPUs (AMD EPYC).", "r²SCAN+rVV10 single point (8 atoms, 384 k-points): 18 s on 16 vCPUs (AMD EPYC).", "Together these used 19 vCPU-minutes."]}}